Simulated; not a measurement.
{"formula": "Ba7SrTi8O24", "space_group": "I4mm", "property": "surface energy and band edges", "of": {"face": "(1 0 1)", "terminations": ["Ba (out of Ba2O2), with Ti2O4 at 0.89 Å, Ba2O2 at 1.77 Å and Ti2O4 at 2.66 Å beneath it as cut", "BaO2 (out of Ba2O2), with Ti2O4 at 0.87 Å and 2 Ba at 1.73 Å beneath it as cut"]}, "method": {"name": "r²SCAN on a slab", "program": "dft"}, "notes": ["The cut shares one plane's atoms unevenly between the two sides, and a face that ends in a whole plane can have very different values.", "The cut breaks 27.8 Ba–O (2.79 to 2.95 Å) and 8.3 Ti–O (2.00 to 2.29 Å) bonds per nm², for the two new faces together.", "The slab's two sides differ, so its energy and stress are their means, and any pair of numbers is in the order of the terminations.", "The slab is bare and stoichiometric. A learned potential (PET-OMat) chose its cut.", "The remaining notes are on the crystal's structure and ground state.", "The gap in r²SCAN is typically 20 to 30% too narrow, by our tests."], "caution": "Some of these results are doubtful; see the notes after them.", "structure": {"cell": {"a": 7.928, "c": 16.353}, "sites": [["Ba", "2a", 0, 0, 0], ["Ba", "2a", 0, 0, 0.2486], ["Ba", "2a", 0, 0, 0.4981], ["Ba", "4b", 0, 0.5, 0.2488], ["Ba", "4b", 0, 0.5, 0.499], ["Sr", "2a", 0, 0, 0.7528], ["Ti", "8c", 0.2482, 0.2482, 0.6292], ["Ti", "8c", 0.2489, 0.2489, 0.8774], ["O", "8c", 0.2455, 0.2455, 0.7406], ["O", "8c", 0.2494, 0.2494, 0.9894], ["O", "8d", 0.2466, 0, 0.8671], ["O", "8d", 0.2481, 0, 0.6189], ["O", "8d", 0.251, 0, 0.1201], ["O", "8d", 0.2511, 0, 0.3679]], "relaxed_in": "r²SCAN", "starting_structure": "an ordered model of a disordered alloy, made by putting other elements into a structure from the Materials Project or the Crystallography Open Database and relaxing it with the learned potential PET-OMat", "slab": {"atoms": 120, "thickness_A": 21.4, "surface_cell": {"a": 7.93, "b": 9.91, "gamma": 113.6}}}, "values": {"mean_surface_energy_J_per_m2": null, "ionisation_energy_eV": null, "electron_affinity_eV": null}, "ground_state": {"method": "r²SCAN", "program": "dft", "energy_above_hull_meV_per_atom": 4, "magnetic_order": "none"}, "notes_on_the_results": {"notes": ["As cut, the slab has an electric field inside, from a polar cut or from charge that passes between its sides, and it wasn't relaxed. Another termination of this face needn't have one. Such a field tilts a slab's levels, and makes its energy depend on its thickness. So its figures are unreliable, and none is given as a value."], "on_the_method": {"known_error": "None applies, since it gives no value."}}, "run_times": {"this_property": ["The learned potential PET-OMat, first guess at the structure, which DFT may not use (40 atoms): 13 s on 4 vCPUs (AMD EPYC).", "The learned potential PET-OMat, screening and relaxations of candidate slabs, 7 runs: from 84 s (at most 128 atoms, 1 face) to 10 min (at most 200 atoms, 6 faces) on 16 vCPUs, summing to 26 min.", "r²SCAN single point, 29 runs: from 27 s (40 atoms, 42 k-points) to 6.4 min (120 atoms, 49 k-points, cell with vacuum) on 16 vCPUs (AMD EPYC), summing to 80 min.", "r²SCAN single point, 4 runs (cell with vacuum): from 11 min (240 atoms, 24 k-points) to 13 min (200 atoms, 28 k-points) on 32 vCPUs (AMD EPYC), summing to 48 min.", "r²SCAN single point, 4 runs (40 atoms): from 38 s (3×3×3 k-mesh) to 72 s (36 k-points) on 4 vCPUs, summing to 3.9 min.", "r²SCAN relaxation in a fixed cell, 6 runs (cell with vacuum): from 72 s (80 atoms, 4 k-points, 9 steps) to 4.0 min (200 atoms, 3 k-points, 9 steps) on 16 vCPUs (AMD EPYC), summing to 14 min.", "r²SCAN single point with band energies, 3 runs (bands at 14 k-points, cell with vacuum): from 3.0 min (120 atoms, 9 k-points) to 9.0 min (200 atoms, 6 k-points) on 16 vCPUs (AMD EPYC), summing to 20 min.", "r²SCAN single point with band energies (40 atoms, 16 k-points, bands at 1 k-point): 14 s on 4 vCPUs (AMD EPYC).", "HSE06 single point with band energies (40 atoms, 16 k-points, bands at 3 k-points): 88 s on 16 vCPUs (AMD EPYC).", "HSE06 single point, 3 runs (cell with vacuum): from 31 min to 63 min (both of those: 120 atoms, 2 k-points) on 32 vCPUs, summing to 2.1 h.", "Together these used 132 vCPU-hours.", "These runs were for 10 cuts of its faces together."]}}